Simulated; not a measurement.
{"formula": "Ba4Ti3O10", "space_group": "Fmm2", "property": "point defect", "of": {"defect": "Al on Ti's site", "site": ["Ti", "8c", 0, 0.1374, 0.4879]}, "method": {"name": "HSE06 supercell at one k-point, with the atoms held where r²SCAN left them after a search in PBEsol, and corrected for its size", "program": "VASP 6.6.1, with our DFT code for the band gap and the permittivities, and pydefect 0.10.1 for the correction", "known_error": "Only two deep acceptors' levels were checked, which were 0.06 and 0.13 eV deeper than measured; it binds localised holes less deeply than our study in r²SCAN, by up to 2 eV in the widest gaps."}, "notes": ["This Al has no valence electron left to give once the defect's charge is −1, so at +1 the further holes are on the host's atoms. Only the nearest neighbours are listed, so longer bonds may be left out.", "In such a compound of Ti, HSE06's gap may be too wide as well as too narrow, and the levels' depths err with it.", "The remaining notes are on the crystal's structure and ground state.", "The gap in r²SCAN is typically 20 to 30% too narrow, by our tests."], "caution": "Some of these results are doubtful; see the notes after them.", "values": {"host_band_gap_eV": 3.84, "stable_charges": [1, -1], "further_charges_may_be_stable": true, "transition_levels": [{"charges": "+1/-1", "above_valence_band_eV": 0.72, "below_conduction_band_eV": 3.12}]}, "structure": {"cell": {"a": 5.701, "b": 29.168, "c": 5.722}, "sites": [["Ba", "8c", 0, 0.0677, 0], ["Ba", "8c", 0, 0.2016, 0.0016], ["Ti", "4a", 0, 0, 0.4855], ["Ti", "8c", 0, 0.1374, 0.4879], ["O", "8c", 0, 0.068, 0.5158], ["O", "8c", 0, 0.2036, 0.5152], ["O", "8d", 0.244, 0, 0.2691], ["O", "16e", 0.2446, 0.1369, 0.2669]], "relaxed_in": "r²SCAN", "starting_structure": "a calculated one from the Materials Project"}, "ground_state": {"method": "r²SCAN", "program": "our DFT code", "energy_above_hull_meV_per_atom": 3, "magnetic_order": "none"}, "notes_on_the_results": {"notes": ["Charges from +3 to −1 were calculated, in a supercell of 85 atoms whose images lie 9.0 Å apart. There, at one mean-value k-point, away from Γ, VASP relaxed 15 defect structures with PBEsol, and then, with r²SCAN, the best at each charge that the defect held. A relaxation stops, often at its first step in the second functional, once it is predicted to gain under 4 meV more in the first or 8 meV in the second, and that gain is counted. One that runs out of steps may have up to 50 meV left. The size correction (after Kumagai and Oba) uses a static permittivity of 29 to 44 by axis. Of two sites it is on the one that is lowest at a charge of −1, by 0.11 eV in PBEsol. Its other charges were started only there, and on another site its levels may differ.", "VASP then ran HSE06 on three of the defect's structures and on the perfect cell, with the atoms held. Those are the states that were stable in r²SCAN or might become so, and the hybrid hasn't tested any other charge. The valence-band top is the perfect cell's highest level, moved by r²SCAN's step from its k-point to the true top, and the gap of 3.8 eV is HSE06's by our DFT code.", "As the Fermi level rises through the gap, the defect's charge goes from +1 to −1. (+1/−1) lies 0.72 eV above the valence-band top and 3.12 eV below the conduction-band bottom. It takes more than one electron at once, but there the charge 0 lies 0.00 eV higher, so near that a negative U isn't shown.", "Counting from the valence-band top, the study from r²SCAN's energies, in the same gap, has (+1/0) unsettled at 0.29 eV; (0/−1) at 0.87 eV. That study's energy at a charge of 0 isn't plain r²SCAN's, whose self-interaction tends to spread a carrier. The trapped hole's energy is taken from its orbital, as calculated in the same structure without that carrier.", "At a charge of −1, it has 6 O at 1.91 to 2.06 Å, where Ti had 6 O at 1.88 to 2.16 Å. At a charge of +1, it has 6 O at 1.83 to 2.09 Å, where Ti had 6 O at 1.88 to 2.16 Å, and lies 0.4 Å off the site, and two O have formed a bond of 1.56 Å.", "At a charge of +1, HSE06 leaves a force of 0.7 eV/Å, net of any in the perfect cell, on an atom, so that state might gain up to some tenths of an eV by relaxing. With self-interaction taken out, the study in r²SCAN traps a hole 0.87 eV from the valence-band top, at a charge of 0. Methods can differ by half an eV or more on such a carrier, even on one structure."]}, "run_times": {"this_property": ["Our DFT code, r²SCAN single point (17 atoms, 40 k-points): 17 s on 4 vCPUs (AMD EPYC).", "Our DFT code, HSE06 single point with band energies (17 atoms, 49 k-points, bands at 4 k-points): 2.2 min on 16 vCPUs (AMD EPYC).", "Our DFT code, r²SCAN single point with band energies (17 atoms, 81 k-points, bands at 4 k-points): 24 s on 4 vCPUs (AMD EPYC).", "Our DFT code, r²SCAN DFPT Γ-point phonons, permittivity and Born charges with their ground state (17 atoms, 60 k-points, further k-points of its own for the field's response): 45 s on 16 vCPUs (AMD EPYC).", "pydefect, finite-size charge corrections, 26 runs: 2 to 5 s each on 4 vCPUs (AMD EPYC), summing to 69 s.", "Its runs, timed or not, include those on the perfect crystal, and the semilocal search for the defect's structures."]}}